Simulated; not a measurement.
{"formula": "LaYMg2", "space_group": "Fm-3m", "property": "orbital make-up of the electronic states", "method": {"name": "r²SCAN, with Löwdin's projections of the states", "program": "our DFT code", "known_error": "In our tests on 61 crystals, our DFT code and VASP agreed within 0.05 eV on a centre and 1 point on a share nine times in ten, but another choice of orbitals often changes a share by 10 to 60% of itself, and typically moves a centre by 0.1 eV, or by 0.3 for an early metal's d and 0.7 for a metal's p."}, "notes": ["Our DFT code projects the states on free atoms' orbitals, made orthogonal by Löwdin's method, and our own script averages over energy, so counts and shares are approximate.", "A shell's centre is the mean energy of the middle 80% of its filled states, over all its element's atoms, and its marks are the means around their 10% and 90% points. Its count includes its share of the bonds, so a formally empty shell has one too.", "Energies are from the Fermi level, and states are counted down to −12 eV, or −17 for La 5d and Y 4d. A shell may have gaps between its marks, so its centre is a mean and needn't be a level. Weight in a distant band can pull a mark far out, and the centre too.", "Densities of states are of both spins, and are converged to about 5%, except beside narrow peaks and in dips. Those at the Fermi level are averaged over about 0.1 eV, so beside a steep edge they take in its tail.", "The rest of the states lies in shells that aren't named, such as most elements' outer s, or in no orbital, as between the atoms. Most metals' empty p shells aren't projected on, so their neighbours' counts and shares take in part of that weight.", "The d shells of La and Y are wide enough to take in part of the neighbours' states, so their weight in the filled states and at the Fermi level can be too high.", "The f shell of La is empty in the free atom, so its count is mixed in from other states, and its weight in the filled states and at the Fermi level depends much on the projection."], "values": {"filled_shells": {"La 5d": {"electrons_per_atom": 3.1, "centre_eV": -1.14, "lower_mark_eV": -2.7, "upper_mark_eV": -0.2}, "La 4f": {"electrons_per_atom": 0.1, "centre_eV": -0.56, "lower_mark_eV": -1.5, "upper_mark_eV": -0.1}, "Y 4d": {"electrons_per_atom": 2.2, "centre_eV": -1.02, "lower_mark_eV": -2.7, "upper_mark_eV": -0.1}}, "states_at_the_fermi_level_per_eV_per_atom": 1.16, "mean_states_per_eV_per_atom_in_ranges_from_the_fermi_level": {"−1.5 to 0 eV": 0.88, "−0.3 to 0 eV": 1.13, "0 to 0.3 eV": 1.05, "0 to 1.5 eV": 0.91}, "shares_at_the_fermi_level_percent": {"La 5d": 38, "Y 4d": 35, "La 4f": 4, "the rest": 24}, "states_at_the_fermi_level_per_eV_per_atom_of_its_element": {"La 5d": 1.77, "La 4f": 0.17, "Y 4d": 1.59}}, "structure": {"cell": {"a": 7.792}, "sites": [["La", "4a", 0, 0, 0], ["Y", "4b", 0.5, 0.5, 0.5], ["Mg", "8c", 0.25, 0.25, 0.25]], "relaxed_in": "r²SCAN", "starting_structure": "a calculated one from the Alexandria database"}, "ground_state": {"method": "r²SCAN", "program": "our DFT code", "energy_above_hull_meV_per_atom": 3, "magnetic_order": "none"}, "notes_on_the_results": {"notes": ["Within 1.5 eV of the Fermi level the density of states, per eV and atom and averaged over about 0.1 eV, is highest (1.70) at +1.15 eV. Within 1.5 eV of the Fermi level it is lowest (0.32) at the lower end of that range."]}, "run_times": {"this_property": ["Our DFT code, r²SCAN single point with density of states (4 atoms, 8×8×8 k-mesh, 15×15×15 k-mesh for the density of states): 11 s on 4 vCPUs (AMD EPYC)."]}}